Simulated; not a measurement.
{"formula": "Cs3ErSc2Te6", "space_group": "C2/m", "property": "Bader charges", "method": {"name": "r²SCAN+rVV10, with Bader's analysis of the density", "program": "our DFT code", "known_error": "In our tests on ten compounds of lanthanides with 4f in the core, our DFT code's charge on the lanthanide was 0.03 to 0.08 e higher than VASP's, and no other element's differed by more."}, "notes": ["A Bader charge is not an oxidation state: in a salt it's usually smaller, and in an alloy it also counts how the atoms share the space.", "Our own script averages the atoms' charges, and gives any maximum of the density on a bond between two like atoms of a non-metal or metalloid to those atoms.", "The values leave out spin–orbit coupling.", "The remaining notes are on the crystal's structure and ground state.", "Er is calculated as trivalent, with its 4f electrons held in the core, so their moment and levels are left out. Its PAW file is pslibrary's, regenerated with an added f projector that was set by agreement with VASP.", "The gap in r²SCAN+rVV10 is typically 20 to 30% too narrow, by our tests.", "With spin–orbit coupling a gap in r²SCAN+rVV10 is usually too narrow, so it needn't be nearer the real one than the gap without.", "The ground state's values with spin–orbit coupling are our DFT code's without it, plus the changes that VASP finds in r²SCAN, since our DFT code can't add it with our PAW files that hold 4f electrons in the core."], "caution": "The crystal's structure or ground state is in some doubt; see the notes after the results.", "structure": {"cell": {"a": 7.56, "b": 13.093, "c": 9.162, "beta": 105.97}, "sites": [["Cs", "2a", 0, 0, 0], ["Cs", "4g", 0, 0.3368, 0], ["Er", "2d", 0, 0.5, 0.5], ["Sc", "4h", 0, 0.167, 0.5], ["Te", "4i", 0.2188, 0, 0.6835], ["Te", "8j", 0.2328, 0.3289, 0.6851]], "relaxed_in": "r²SCAN+rVV10", "starting_structure": "a calculated one from the Alexandria database"}, "values": {"mean_charges_e": {"Cs": 0.75, "Er": 1.8, "Sc": 1.73, "Te": -1.25}, "mean_basin_volumes_Å3": {"Cs": 38.7, "Er": 17.1, "Sc": 12.2, "Te": 46.4}}, "ground_state": {"method": "r²SCAN+rVV10", "program": "our DFT code", "energy_above_hull_meV_per_atom": 4, "magnetic_order_without_4f_moments": "none"}, "notes_on_the_results": {"notes": ["The remaining notes are on the crystal's structure and ground state.", "The ground state's band edges weren't searched for again with spin–orbit coupling, so its gap with that may be too wide."]}, "run_times": {"this_property": ["Our DFT code, r²SCAN+rVV10 single point with Bader charges (12 atoms, 100 k-points): 22 s on 16 vCPUs (Intel Xeon)."]}}